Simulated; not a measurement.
{"material": "monolayer WSi₂N₄ on WSi₂(110)", "family": "contacts to monolayer semiconductors", "design": {"channel": "WSi2N4", "contact": "WSi2", "face": null}, "system": "monolayer WSi₂N₄ on WSi₂(110)", "channel": "WSi₂N₄", "contact": "WSi₂", "contact_structure": "C11b", "contact_face": "(110)", "method": "One unstrained sheet on a slab of the contact, relaxed in r²SCAN+rVV10 by our DFT code, with 0.1 eV of Gaussian smearing, from a structure that the learned potential PET-MAD had chosen and relaxed. The free sheet's HSE06 band edges, with spin–orbit shifts from r²SCAN in VASP, are placed by the electrostatic potential at the sheet's innermost atoms. The values are the cells' weighted mean.", "check_against_measurements": {"summary": "Against published spectra of 18 monolayers on clean conductors (such as those of Bruix et al.), hole barriers were 0.20 eV off (root mean square, and 0.64 at worst), and the change from one channel to another 0.13 eV off, while three monolayer transistors' electron barriers (Xing et al. and Liu et al.) were 0.16 to 0.63 eV under the calculated ones. The change from one contact to another is much less sure: in those spectra it was 0.23 eV off, no better than predicting no change (0.20), and in devices, mostly of thicker flakes that were calculated as one sheet, it was 0.34 eV off against 0.42, a gain that rests on one laboratory's series, with only 5 of 14 large calculated changes measured at half their size or more. One more measured contact gave no result, as its relaxation didn't settle. A later comparison, with one spectrum each of MoSSe, WSSe, PtTe₂, phosphorene, arsenene and PbI₂ (such as that of Sakano et al.), was worse: their hole barriers were 0.38 eV off (0.73 for phosphorene), and a change of channel 0.41 eV, against 0.73 for predicting none. Beyond those, only the dichalcogenides of Mo and W, PtSe₂, InSe and GaSe were compared. The other properties, the metallic compounds and most of the other contacts weren't.", "properties": {"electron barrier": {"bar": "missed, with an error of 0.23 eV in a change of contact in spectra, against 0.20 for predicting no change, though it met the bar in devices and, over all the spectra, for a change of channel", "least_change_taken_as_resolved": "0.45 eV"}, "hole barrier": {"bar": "missed, with an error of 0.23 eV in a change of contact in spectra, against 0.20 for predicting no change, though it met the bar in devices and, over all the spectra, for a change of channel", "least_change_taken_as_resolved": "0.45 eV"}}, "failed": {"a barrier's change between two contacts, against spectra": "an error in a change of 0.23 eV, against a bar of 0.40 and 0.20 for predicting no change, though it beat that against devices"}}, "limits": "This is an ideal, clean and static contact to an undoped sheet, unlike a metal that is evaporated straight onto one. The free sheet's edges are moved rigidly, which leaves out the contact's screening of the gap and the mixing of their states. Barriers read from transistors can be far lower. Only pure Fe, Co and Ni have spin, and no charge density wave is looked for, though a contact's free top layer can relax into one. The sheet can shift one thin slab's work function by up to about 0.3 eV.", "definitions": "The electron barrier is the sheet's conduction edge less the Fermi level, and the hole barrier the Fermi level less its valence edge. The spacing is between the two facing planes of atoms. The work of separation parts the two without letting either relax.", "free_sheet": {"structure": "MoSi₂N₄ type (α₁)", "lattice_A": [2.892, 2.892], "ionisation_energy_eV": 5.548, "electron_affinity_eV": 2.854}, "values": {"electron_barrier_eV": 1.018, "hole_barrier_eV": 1.676, "work_function_of_slab_underside_eV": 4.336, "vacuum_level_change_on_adding_sheet_eV": -0.457, "rigid_work_of_separation_J_per_m2": 0.391, "spacing_between_outer_planes_A": 3.514}, "cells": [{"contact_thickness": "4 planes", "contact_strains": [-0.0186, -0.0256], "area_A2": 50.7, "weight": 0.5, "values": {"electron_barrier_eV": 1.053, "hole_barrier_eV": 1.641, "work_function_of_slab_underside_eV": 4.36, "vacuum_level_change_on_adding_sheet_eV": -0.448, "rigid_work_of_separation_J_per_m2": 0.39, "spacing_between_outer_planes_A": 3.525}, "largest_force_eV_per_A": 0.008, "structure_from_learned_potential": {"cell_A": [[-1.446, 7.513, 0.0], [-5.784, -5.009, 0.0], [0.0, 0.0, 31.245]], "symbols": ["W", "N", "Si", "N", "N", "Si", "N", "W", "N", "Si", "N", "N", "Si", "N", "W", "N", "Si", "N", "N", "Si", "N", "W", "N", "Si", "N", "N", "Si", "N", "W", "N", "Si", "N", "N", "Si", "N", "W", "N", "Si", "N", "N", "Si", "N", "W", "N", "Si", "N", "N", "Si", "N", "W", "W", "W", "Si", "Si", "Si", "Si", "Si", "Si", "W", "W", "W", "Si", "Si", "Si", "Si", "Si", "Si", "W", "W", "W", "Si", "Si", "Si", "Si", "Si", "Si", "W", "W", "W", "Si", "Si", "Si", "Si", "Si", "Si"], "positions_A": [[-9.632, -1.665, 20.742], [-9.631, 0.005, 22.011], [-9.632, 0.003, 23.738], [-8.185, -0.831, 24.245], [-9.628, 0.002, 19.471], [-9.631, 0.003, 17.75], [-8.188, -0.835, 17.223], [-11.076, 0.84, 20.742], [-11.078, 2.51, 22.01], [-11.078, 2.508, 23.737], [-9.632, 1.673, 24.245], [-11.08, 2.507, 19.469], [-11.075, 2.509, 17.746], [-9.629, 1.673, 17.254], [-8.184, 0.84, 20.74], [-8.187, 2.51, 22.011], [-8.186, 2.508, 23.738], [-6.74, 1.673, 24.245], [-8.182, 2.508, 19.472], [-8.186, 2.511, 17.75], [-6.743, 1.68, 17.229], [-9.632, 3.345, 20.74], [-9.632, 5.014, 22.01], [-9.632, 5.012, 23.737], [-8.185, 4.178, 24.245], [-9.633, 5.018, 19.469], [-9.631, 5.012, 17.746], [-8.182, 4.18, 17.261], [-5.295, 0.839, 20.74], [-5.295, 2.509, 22.011], [-5.294, 2.508, 23.738], [-3.848, 1.674, 24.245], [-5.299, 2.508, 19.473], [-5.295, 2.509, 17.754], [-3.85, 1.675, 17.254], [-6.74, 3.345, 20.744], [-6.741, 5.015, 22.012], [-6.74, 5.012, 23.738], [-5.294, 4.178, 24.245], [-6.738, 5.019, 19.475], [-6.738, 5.014, 17.757], [-5.295, 4.178, 17.256], [-8.186, 5.85, 20.74], [-8.186, 7.518, 22.009], [-8.186, 7.517, 23.737], [-6.74, 6.683, 24.245], [-8.186, 7.518, 19.46], [-8.185, 7.518, 17.736], [-6.733, 6.68, 17.225], [0.006, -0.007, 13.816], [-2.885, 3.344, 13.814], [-4.346, -0.838, 13.815], [-3.828, -3.318, 14.024], [-6.731, 0.014, 13.935], [-2.39, 0.853, 13.977], [-3.398, 5.835, 13.971], [-4.829, 1.653, 13.969], [-0.501, 2.483, 13.964], [-5.784, 0.835, 11.603], [-1.446, 1.67, 11.603], [-2.892, -2.504, 11.603], [-3.848, 2.512, 11.649], [-5.294, -1.662, 11.649], [-0.956, -0.828, 11.649], [-1.936, 4.167, 11.649], [-3.382, -0.007, 11.649], [-4.828, -4.181, 11.649], [-4.338, -0.835, 9.395], [0.0, 0.0, 9.395], [-2.892, 3.339, 9.395], [-2.402, 0.842, 9.336], [-5.294, 4.181, 9.336], [-6.739, 0.007, 9.336], [-0.49, 2.497, 9.336], [-3.382, 5.836, 9.336], [-4.828, 1.662, 9.336], [-2.892, -2.504, 7.173], [-5.784, 0.835, 7.173], [-1.446, 1.67, 7.173], [-2.402, 6.686, 7.0], [-3.848, 2.512, 7.0], [-5.294, -1.662, 7.0], [-6.274, 3.332, 7.0], [-1.936, 4.167, 7.0], [-3.382, -0.007, 7.0]]}, "structure_after_dft": {"cell_A": [[-1.446, 7.513, 0.0], [-5.784, -5.009, 0.0], [0.0, 0.0, 31.245]], "symbols": ["W", "N", "Si", "N", "N", "Si", "N", "W", "N", "Si", "N", "N", "Si", "N", "W", "N", "Si", "N", "N", "Si", "N", "W", "N", "Si", "N", "N", "Si", "N", "W", "N", "Si", "N", "N", "Si", "N", "W", "N", "Si", "N", "N", "Si", "N", "W", "N", "Si", "N", "N", "Si", "N", "W", "W", "W", "Si", "Si", "Si", "Si", "Si", "Si", "W", "W", "W", "Si", "Si", "Si", "Si", "Si", "Si", "W", "W", "W", "Si", "Si", "Si", "Si", "Si", "Si", "W", "W", "W", "Si", "Si", "Si", "Si", "Si", "Si"], "positions_A": [[-9.645, -1.678, 20.796], [-9.644, -0.008, 22.047], [-9.645, -0.008, 23.781], [-8.199, -0.843, 24.275], [-9.644, -0.009, 19.544], [-9.645, -0.008, 17.808], [-8.199, -0.844, 17.312], [-11.09, 0.827, 20.797], [-11.091, 2.497, 22.047], [-11.091, 2.496, 23.781], [-9.645, 1.662, 24.275], [-11.091, 2.496, 19.545], [-11.09, 2.497, 17.811], [-9.644, 1.663, 17.324], [-8.199, 0.826, 20.796], [-8.199, 2.496, 22.048], [-8.199, 2.496, 23.782], [-6.753, 1.662, 24.275], [-8.199, 2.496, 19.548], [-8.199, 2.498, 17.816], [-6.755, 1.664, 17.319], [-9.645, 3.332, 20.797], [-9.645, 5.001, 22.047], [-9.645, 5.001, 23.781], [-8.199, 4.166, 24.275], [-9.646, 5.002, 19.546], [-9.644, 5.0, 17.812], [-8.196, 4.167, 17.334], [-5.307, 0.826, 20.796], [-5.307, 2.496, 22.048], [-5.307, 2.496, 23.782], [-3.861, 1.662, 24.275], [-5.308, 2.496, 19.547], [-5.308, 2.497, 17.813], [-3.862, 1.663, 17.323], [-6.753, 3.331, 20.798], [-6.753, 5.001, 22.048], [-6.753, 5.001, 23.782], [-5.307, 4.166, 24.275], [-6.751, 5.002, 19.549], [-6.752, 5.0, 17.816], [-5.308, 4.165, 17.326], [-8.199, 5.836, 20.796], [-8.199, 7.505, 22.047], [-8.199, 7.505, 23.781], [-6.753, 6.671, 24.275], [-8.199, 7.505, 19.542], [-8.198, 7.506, 17.807], [-6.75, 6.669, 17.316], [0.003, -0.003, 13.689], [-2.89, 3.343, 13.686], [-4.342, -0.835, 13.687], [-3.832, -3.32, 13.862], [-6.729, 0.017, 13.835], [-2.387, 0.856, 13.86], [-3.4, 5.83, 13.852], [-4.838, 1.649, 13.853], [-0.502, 2.483, 13.85], [-5.784, 0.835, 11.507], [-1.446, 1.67, 11.507], [-2.892, -2.504, 11.507], [-3.848, 2.512, 11.536], [-5.294, -1.662, 11.536], [-0.956, -0.828, 11.536], [-1.936, 4.167, 11.536], [-3.382, -0.007, 11.536], [-4.828, -4.181, 11.536], [-4.338, -0.835, 9.257], [0.0, 0.0, 9.257], [-2.892, 3.339, 9.257], [-2.402, 0.842, 9.227], [-5.294, 4.181, 9.227], [-6.739, 0.007, 9.227], [-0.49, 2.497, 9.227], [-3.382, 5.836, 9.227], [-4.828, 1.662, 9.227], [-2.892, -2.504, 7.078], [-5.784, 0.835, 7.078], [-1.446, 1.67, 7.078], [-2.402, 6.686, 6.905], [-3.848, 2.512, 6.905], [-5.294, -1.662, 6.905], [-6.274, 3.332, 6.905], [-1.936, 4.167, 6.905], [-3.382, -0.007, 6.905]]}}, {"contact_thickness": "5 planes", "contact_strains": [-0.0186, -0.0256], "area_A2": 50.7, "weight": 0.5, "values": {"electron_barrier_eV": 0.983, "hole_barrier_eV": 1.711, "work_function_of_slab_underside_eV": 4.313, "vacuum_level_change_on_adding_sheet_eV": -0.467, "rigid_work_of_separation_J_per_m2": 0.393, "spacing_between_outer_planes_A": 3.503}, "largest_force_eV_per_A": 0.014, "structure_from_learned_potential": {"cell_A": [[-1.446, 7.513, 0.0], [-5.784, -5.009, 0.0], [0.0, 0.0, 33.557]], "symbols": ["W", "N", "Si", "N", "N", "Si", "N", "W", "N", "Si", "N", "N", "Si", "N", "W", "N", "Si", "N", "N", "Si", "N", "W", "N", "Si", "N", "N", "Si", "N", "W", "N", "Si", "N", "N", "Si", "N", "W", "N", "Si", "N", "N", "Si", "N", "W", "N", "Si", "N", "N", "Si", "N", "W", "W", "W", "Si", "Si", "Si", "Si", "Si", "Si", "W", "W", "W", "Si", "Si", "Si", "Si", "Si", "Si", "W", "W", "W", "Si", "Si", "Si", "Si", "Si", "Si", "W", "W", "W", "Si", "Si", "Si", "Si", "Si", "Si", "W", "W", "W", "Si", "Si", "Si", "Si", "Si", "Si"], "positions_A": [[-9.632, -1.674, 23.054], [-9.631, -0.004, 24.323], [-9.632, -0.006, 26.049], [-8.185, -0.84, 26.556], [-9.628, -0.007, 21.783], [-9.631, -0.006, 20.062], [-8.188, -0.844, 19.537], [-11.076, 0.831, 23.054], [-11.078, 2.501, 24.322], [-11.078, 2.499, 26.049], [-9.632, 1.664, 26.557], [-11.08, 2.498, 21.78], [-11.076, 2.499, 20.057], [-9.629, 1.664, 19.565], [-8.185, 0.83, 23.052], [-8.187, 2.501, 24.322], [-8.186, 2.499, 26.049], [-6.74, 1.664, 26.556], [-8.183, 2.499, 21.783], [-8.186, 2.501, 20.061], [-6.742, 1.67, 19.544], [-9.632, 3.336, 23.051], [-9.632, 5.004, 24.322], [-9.632, 5.003, 26.049], [-8.185, 4.169, 26.557], [-9.633, 5.008, 21.781], [-9.632, 5.003, 20.057], [-8.183, 4.171, 19.572], [-5.294, 0.83, 23.052], [-5.295, 2.499, 24.323], [-5.294, 2.498, 26.049], [-3.848, 1.664, 26.557], [-5.299, 2.499, 21.785], [-5.295, 2.499, 20.066], [-3.85, 1.666, 19.565], [-6.74, 3.336, 23.055], [-6.741, 5.006, 24.323], [-6.74, 5.003, 26.05], [-5.294, 4.169, 26.557], [-6.738, 5.009, 21.786], [-6.739, 5.005, 20.069], [-5.295, 4.168, 19.568], [-8.187, 5.841, 23.052], [-8.186, 7.509, 24.321], [-8.186, 7.508, 26.048], [-6.74, 6.674, 26.556], [-8.186, 7.508, 21.773], [-8.185, 7.508, 20.05], [-6.734, 6.671, 19.539], [0.007, -0.004, 16.093], [-2.888, 3.344, 16.093], [-4.344, -0.84, 16.094], [-3.825, -3.316, 16.327], [-6.73, 0.015, 16.23], [-2.39, 0.853, 16.269], [-3.397, 5.835, 16.26], [-4.83, 1.649, 16.26], [-0.504, 2.484, 16.255], [-5.784, 0.835, 13.878], [-1.446, 1.67, 13.878], [-2.892, -2.504, 13.878], [-3.848, 2.512, 13.938], [-5.294, -1.662, 13.938], [-0.956, -0.828, 13.938], [-1.936, 4.167, 13.938], [-3.382, -0.007, 13.938], [-4.828, -4.181, 13.938], [-4.338, -0.835, 11.644], [0.0, 0.0, 11.644], [-2.892, 3.339, 11.644], [-2.402, 0.842, 11.636], [-5.294, 4.181, 11.636], [-6.739, 0.007, 11.636], [-0.49, 2.497, 11.636], [-3.382, 5.836, 11.636], [-4.828, 1.662, 11.636], [-2.892, -2.504, 9.406], [-5.784, 0.835, 9.406], [-1.446, 1.67, 9.406], [-2.402, 6.686, 9.34], [-3.848, 2.512, 9.34], [-5.294, -1.662, 9.34], [-6.274, 3.332, 9.34], [-1.936, 4.167, 9.34], [-3.382, -0.007, 9.34], [-2.892, 3.339, 7.184], [-4.338, -0.835, 7.184], [0.0, 0.0, 7.184], [-6.739, 0.007, 7.0], [-2.402, 0.842, 7.0], [-3.848, -3.332, 7.0], [-4.828, 1.662, 7.0], [-0.49, 2.497, 7.0], [-3.382, 5.836, 7.0]]}, "structure_after_dft": {"cell_A": [[-1.446, 7.513, 0.0], [-5.784, -5.009, 0.0], [0.0, 0.0, 33.557]], "symbols": ["W", "N", "Si", "N", "N", "Si", "N", "W", "N", "Si", "N", "N", "Si", "N", "W", "N", "Si", "N", "N", "Si", "N", "W", "N", "Si", "N", "N", "Si", "N", "W", "N", "Si", "N", "N", "Si", "N", "W", "N", "Si", "N", "N", "Si", "N", "W", "N", "Si", "N", "N", "Si", "N", "W", "W", "W", "Si", "Si", "Si", "Si", "Si", "Si", "W", "W", "W", "Si", "Si", "Si", "Si", "Si", "Si", "W", "W", "W", "Si", "Si", "Si", "Si", "Si", "Si", "W", "W", "W", "Si", "Si", "Si", "Si", "Si", "Si", "W", "W", "W", "Si", "Si", "Si", "Si", "Si", "Si"], "positions_A": [[-9.645, -1.687, 23.116], [-9.644, -0.017, 24.366], [-9.644, -0.017, 26.1], [-8.198, -0.852, 26.594], [-9.643, -0.018, 21.863], [-9.646, -0.018, 20.128], [-8.199, -0.854, 19.631], [-11.09, 0.818, 23.116], [-11.09, 2.487, 24.366], [-11.09, 2.487, 26.1], [-9.644, 1.652, 26.594], [-11.091, 2.487, 21.864], [-11.09, 2.488, 20.13], [-9.644, 1.653, 19.644], [-8.198, 0.817, 23.115], [-8.199, 2.487, 24.367], [-8.198, 2.487, 26.101], [-6.752, 1.652, 26.594], [-8.198, 2.486, 21.867], [-8.2, 2.488, 20.134], [-6.755, 1.655, 19.638], [-9.645, 3.322, 23.116], [-9.645, 4.992, 24.366], [-9.644, 4.992, 26.1], [-8.198, 4.157, 26.594], [-9.646, 4.993, 21.865], [-9.644, 4.99, 20.131], [-8.197, 4.157, 19.654], [-5.307, 0.817, 23.115], [-5.307, 2.487, 24.367], [-5.307, 2.487, 26.1], [-3.861, 1.652, 26.594], [-5.308, 2.486, 21.866], [-5.308, 2.487, 20.132], [-3.862, 1.653, 19.643], [-6.753, 3.322, 23.117], [-6.752, 4.992, 24.367], [-6.752, 4.992, 26.101], [-5.306, 4.157, 26.594], [-6.751, 4.993, 21.867], [-6.752, 4.99, 20.135], [-5.308, 4.155, 19.646], [-8.199, 5.827, 23.115], [-8.199, 7.496, 24.366], [-8.198, 7.496, 26.1], [-6.752, 6.662, 26.594], [-8.199, 7.495, 21.86], [-8.198, 7.496, 20.126], [-6.75, 6.659, 19.635], [0.004, -0.004, 16.043], [-2.891, 3.344, 16.04], [-4.342, -0.836, 16.041], [-3.835, -3.323, 16.2], [-6.732, 0.014, 16.168], [-2.39, 0.853, 16.196], [-3.397, 5.833, 16.186], [-4.834, 1.651, 16.188], [-0.5, 2.485, 16.185], [-5.784, 0.835, 13.841], [-1.446, 1.67, 13.841], [-2.892, -2.504, 13.841], [-3.848, 2.512, 13.879], [-5.294, -1.662, 13.879], [-0.956, -0.828, 13.879], [-1.936, 4.167, 13.879], [-3.382, -0.007, 13.879], [-4.828, -4.181, 13.879], [-4.338, -0.835, 11.578], [0.0, 0.0, 11.578], [-2.892, 3.339, 11.578], [-2.402, 0.842, 11.576], [-5.294, 4.181, 11.576], [-6.739, 0.007, 11.576], [-0.49, 2.497, 11.576], [-3.382, 5.836, 11.576], [-4.828, 1.662, 11.576], [-2.892, -2.504, 9.313], [-5.784, 0.835, 9.313], [-1.446, 1.67, 9.313], [-2.402, 6.686, 9.274], [-3.848, 2.512, 9.274], [-5.294, -1.662, 9.274], [-6.274, 3.332, 9.274], [-1.936, 4.167, 9.274], [-3.382, -0.007, 9.274], [-2.892, 3.339, 7.116], [-4.338, -0.835, 7.116], [0.0, 0.0, 7.116], [-6.739, 0.007, 6.959], [-2.402, 0.842, 6.959], [-3.848, -3.332, 6.959], [-4.828, 1.662, 6.959], [-0.49, 2.497, 6.959], [-3.382, 5.836, 6.959]]}}], "run_times": ["starting structure from the learned potential PET-MAD, 2 runs (85 to 94 atoms): 49 to 52 s each on 16 vCPUs (Intel Xeon).", "r²SCAN+rVV10 relaxation in our DFT code, 2 runs (85 to 94 atoms): 409 to 794 s each on 16 vCPUs (AMD EPYC, Intel Xeon).", "r²SCAN+rVV10 single point in our DFT code, 2 runs (85 to 94 atoms): 118 to 172 s each on 60 vCPUs (AMD EPYC).", "r²SCAN+rVV10 single points on the whole and its two parts in our DFT code, 2 runs (85 to 94 atoms): 188 to 348 s each on 16 vCPUs (Intel Xeon)."]}